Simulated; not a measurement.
{"formula": "NaCa2PuO6", "space_group": "P2_1/c", "property": "relaxed structure and formation energy", "method": {"name": "r²SCAN+U (U = 1 eV on Pu)", "program": "dft", "known_error": "On 18 oxides and halides of Np and Pu in our tests, each left out of the fit of its elements' energies, it missed measured formation enthalpies by 0.04 eV per atom on average, but, partly against estimated enthalpies, it put some halides 0.05 to 0.27 too low."}, "notes": ["A learned potential took the relaxation's first steps, and DFT finished it. No distortion of lower symmetry was looked for, except any that an order of spins or orbitals brings, so the crystal may be unstable against one.", "The values with spin–orbit coupling rest on a further run, with no atom moved and the spins started along c. All the others leave it out.", "The hull is built from a list of measured and predicted phases of these elements, in the same method. Most of those were relaxed by a learned potential and then loosely by DFT, which in a few left the potential's cell as it was.", "The energies of the metals with a U, and of O₂, F₂ and Cl₂, each have a shift that is fitted to measured formation enthalpies.", "The density takes Pu's mass number as 244.", "A label such as O1 counts that element's sites, in the structure's order.", "The formation energy is relative to bcc Na, fcc Ca, Pu's fitted energy and O₂'s fitted energy.", "Our list of phases has no other structure of this formula, so none was compared.", "The moments on plutonium are the spins alone, without the orbital moment, which opposes the spin and is usually as large or larger. The real moments on plutonium, and their order, may be quite different, or they may vanish.", "Plutonium has no stable isotope, so this crystal is radioactive.", "The formation energy isn't corrected for spin–orbit coupling.", "In our tests on NpO₂ and PuO₂, the gap in r²SCAN+U was 0.9 to 1.4 eV too narrow (against the measured gaps in McCleskey et al., J. Appl. Phys. 113, 013515, 2013).", "With spin–orbit coupling a gap in r²SCAN+U is usually too narrow, so it needn't be nearer the real one than the gap without.", "r²SCAN+U can choose the wrong magnetic order, or give one to a crystal that really has none."], "caution": "Some of these results are doubtful; see the notes after them.", "structure": {"cell": {"a": 5.632, "b": 5.889, "c": 9.784, "beta": 123.06}, "sites": [["Na", "2a", 0, 0, 0], ["Ca", "4e", 0.2127, 0.059, 0.7371], ["Pu", "2d", 0.5, 0, 0.5], ["O", "4e", 0.1656, 0.1801, 0.4508], ["O", "4e", 0.2385, 0.7288, 0.4101], ["O", "4e", 0.4134, 0.075, 0.2783]], "relaxed_in": "r²SCAN+U (U = 1 eV on Pu)", "before_relaxation": {"source": "a calculated one from the Alexandria database", "space_group": "P2_1/c", "cell": {"a": 5.691, "b": 5.932, "c": 9.997, "beta": 122.88}, "sites": [["Na", "2a", 0, 0, 0], ["Ca", "4e", 0.2109, 0.0545, 0.7338], ["Pu", "2d", 0.5, 0, 0.5], ["O", "4e", 0.1676, 0.1797, 0.4535], ["O", "4e", 0.2348, 0.7321, 0.4042], ["O", "4e", 0.4207, 0.0837, 0.2839]]}}, "values": {"formation_energy_eV_per_atom": -2.779, "energy_above_hull_meV_per_atom": 0, "band_gap_eV": 2.2, "gap_is_direct": false, "least_direct_gap_eV": 2.35, "density_g_per_cm3": 5.41, "volume_Å3_per_atom": 13.6, "magnetic_order": "ferromagnetic", "kind_of_order_is_decided_in_this_method": false, "net_moment_μB_per_formula_unit": 1.0, "band_gap_with_spin_orbit_eV": 1.83, "dimensions_of_bonding": 3, "is_polar": false, "nearest_neighbours_Å": {"Pu–O": 1.98, "Na–O": 2.27, "Ca–O": 2.33}, "neighbours": {"Na": "6 O (2 at 2.27, 2 at 2.38 and 2 at 2.47 Å) [NaO₆ octahedron, angles 81 to 99°]", "Ca": "7 O at 2.33 to 2.76 Å [1 more O at 3.29 Å]", "Pu": "6 O (2 at 1.98, 2 at 2.00 and 2 at 2.02 Å) [PuO₆ octahedron, angles 87 to 93°]", "O1": "1 Pu at 1.98 Å, 1 Na at 2.27 Å and 3 Ca (1 at 2.37, 1 at 2.72 and 1 at 2.76 Å)", "O2": "1 Pu at 2.02 Å, 2 Ca at 2.34 and 2.47 Å and 1 Na at 2.38 Å", "O3": "1 Pu at 2.00 Å, 2 Ca at 2.33 and 2.36 Å and 1 Na at 2.47 Å"}, "shortest_distances_of_other_pairs_Å": {"Na–Ca": 3.24, "Ca–Pu": 3.38, "Ca–Ca": 3.89}, "lowest_mixture_of_other_formulas": [{"formula": "Ca3PuO6", "space_group": "R-3", "share_of_atoms": 0.5, "formation_energy_eV_per_atom": -3.153, "structure_is_by_analogy": true}, {"formula": "Na2PuO4", "space_group": "Pbam", "share_of_atoms": 0.35, "formation_energy_eV_per_atom": -2.438, "structure_is_by_analogy": true}, {"formula": "CaO2", "space_group": "C2/c", "share_of_atoms": 0.15, "formation_energy_eV_per_atom": -2.259, "structure_is_from": "OQMD"}], "energy_above_that_mixture_meV_per_atom": -10}, "notes_on_the_results": {"notes": ["The lowest orders that were compared lie within 1 meV per magnetic atom of each other, so in this method the crystal would order only below about 10 K, if at all, unless other pairs of spins couple more strongly.", "Through its 6 O, Na shares faces with 2 Ca, edges with 2 Ca, and corners with 4 Ca and 6 Pu. Through its 7 O, Ca shares a face with 1 Na, edges with 1 Na, 3 Ca and 3 Pu, and corners with 2 Na, 4 Ca and 1 Pu. Through its 6 O, Pu shares edges with 6 Ca, and corners with 6 Na and 2 Ca.", "The relaxed crystal is itself among the listed phases, one from Alexandria.", "The magnetic order is undecided, since the lowest states are too close to rank with confidence.", "The gap depends on the order: in r²SCAN+U and on the same k-points, another state, with opposed spins and no net moment, has a gap that is 0.08 eV wider.", "Occupations of the f shells' natural orbitals, out of 1 for each spin, with U = 1 eV on Pu: Pu, majority 0.99, 0.53, 0.52, 0.50, 0.22 × 2, 0.20 and minority 0.38, 0.37, 0.35, 0.20 × 2, 0.18, 0.00. These 5f orbitals are found without spin–orbit coupling, which would mix them, so the real states are combinations of them.", "The electrons with a U may settle in several states, and this is the lowest that a search found in this cell.", "The band gap runs from the top of the valence bands at the zone-boundary point k = (0.5, 0, 0) in the minority spin to the bottom of the conduction bands at Γ in the other. The least direct gap within one spin lies at a point near k = (0.03, 0, 0.15). Here k is in the reciprocal axes of the conventional cell."]}, "run_times": {"relaxation_and_ground_state": ["The learned potential PET-OMat, first guess at the structure, which DFT may not use (20 atoms): 10 s on 4 vCPUs (Intel Xeon).", "r²SCAN+U single point, 9 runs (20 atoms): from 6 s (24 k-points, light settings) to 39 s (24 k-points, spin-polarised, light settings) on 4 vCPUs, summing to 4.4 min.", "r²SCAN+U single point, 11 runs (spin-polarised): from 14 s (40 atoms, 12 k-points, light settings) to 5.5 min (40 atoms, 80 k-points) on 16 vCPUs, summing to 14 min.", "r²SCAN+U search for the lowest filling of the orbitals, 2 runs (20 atoms, 12 k-points, spin-polarised, light settings): 10 s to 2.7 min each on 4 vCPUs.", "r²SCAN+U relaxation (20 atoms, 36 k-points, spin-polarised, 8 steps): 2.4 min on 16 vCPUs (Intel Xeon).", "r²SCAN+U single point with band energies, 4 runs (20 atoms, spin-polarised): from 19 s (24 k-points, bands at 17 k-points) to 1.8 min (160 k-points, bands at 96 k-points) on 16 vCPUs (Intel Xeon), summing to 4.2 min.", "r²SCAN+U+SOC single point with band energies, 2 runs (20 atoms, 24 k-points): 60 s (bands at 17 k-points) and 14 min (with a search for the band edges over many further k-points) on 16 vCPUs.", "Together these used 10 vCPU-hours."]}}